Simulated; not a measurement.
{"formula": "ZnCo3F8", "space_group": "C222", "property": "orbital make-up of the electronic states", "method": {"name": "r²SCAN+U (U = 2.3 eV on Co), with Löwdin's projections of the states", "program": "our DFT code", "known_error": "In our tests on eleven compounds of Cr to Ni, VASP's U, which acts on other orbitals than our DFT code's, gave the d states 1 to 9 points more of the valence edge, in one made the lowest empty state another band's, and moved the d states' centre up by up to 0.4 eV and the anion's p down by up to 0.6 in the five where those were compared, while another choice of orbitals often changes a share by 10 to 60% of itself."}, "notes": ["Our DFT code projects the states on free atoms' orbitals, made orthogonal by Löwdin's method, and our own script averages over energy, so counts and shares are approximate.", "A shell's centre is the mean energy of the middle 80% of its filled states, over all its element's atoms, and its marks are the means around their 10% and 90% points. Its count includes its share of the bonds, so a formally empty shell has one too.", "What a shell has below the lowest energy that is counted, as in the 2s bands of N, O and F, is left out, so its count can be short.", "In our tests against measurement (in arXiv:1505.05245 and arXiv:2007.11150), r²SCAN put the d states of Zn and Cd 1.6 to 3.2 eV too high.", "Energies are from the valence-band top, and states are counted down to −12 eV, or −17 for Zn 3d. A shell may have gaps between its marks, so its centre is a mean and needn't be a level. Weight in a distant band can pull a mark far out, and the centre too.", "The U lowers the filled states of the shell that it acts on and raises the empty ones, so these figures depend on its size.", "The shares of the highest filled and the lowest empty state are means over any states that are degenerate with them. Those within 0.3 eV can differ, since a flatter band nearby can outweigh that state.", "The rest of the states lies in shells that aren't named, such as most elements' outer s, or in no orbital, as between the atoms. At the lowest empty state it is so large that the named shells are a poor description. Most metals' empty p shells aren't projected on, so their neighbours' counts and shares take in part of that weight.", "The remaining notes are on the crystal's structure and ground state.", "In our tests on five chlorides and bromides, the gap in r²SCAN with a U was up to 1.5 eV too narrow. We have tested no fluoride, whose gap may be several eV too narrow.", "r²SCAN+U can choose the wrong magnetic order, or give one to a crystal that really has none."], "caution": "The crystal's structure or ground state is in some doubt; see the notes after the results.", "values": {"filled_shells": {"Zn 3d": {"electrons_per_atom": 10.0, "centre_eV": -4.07, "lower_mark_eV": -5.7, "upper_mark_eV": -1.9}, "Co 3d": {"electrons_per_atom": 7.1, "centre_eV": -2.17, "lower_mark_eV": -5.4, "upper_mark_eV": -0.2}, "F 2p": {"electrons_per_atom": 5.7, "centre_eV": -3.93, "lower_mark_eV": -5.7, "upper_mark_eV": -1.7}}, "shares_within_0.3_eV_of_the_valence_band_top_percent": {"Co 3d": 86, "F 2p": 13, "the rest": 1}, "shares_within_0.3_eV_of_the_conduction_band_bottom_percent": {"Co 3d": 95, "F 2p": 2, "the rest": 2}, "shares_of_the_highest_filled_state_percent": {"Co 3d": 82, "F 2p": 18, "the rest": 1}, "shares_of_the_lowest_empty_state_percent": {"Co 3d": 50, "F 2p": 2, "the rest": 48}, "other_spins_edge_below_the_valence_band_top_eV": 0.13, "other_spins_edge_above_the_conduction_band_bottom_eV": 0.05, "top_and_bottom_have_opposite_spins": true}, "structure": {"cell": {"a": 5.436, "b": 9.515, "c": 6.083}, "sites": [["Zn", "2a", 0, 0, 0], ["Co", "2d", 0, 0, 0.5], ["Co", "4k", 0.25, 0.25, 0.2487], ["F", "4g", 0, 0.215, 0], ["F", "4h", 0, 0.2145, 0.5], ["F", "8l", 0.2403, 0.0339, 0.2474]], "relaxed_in": "r²SCAN+U (U = 2.3 eV on Co)", "starting_structure": "a calculated one from the Alexandria database"}, "ground_state": {"method": "r²SCAN+U", "program": "our DFT code", "energy_above_hull_meV_per_atom": 86, "magnetic_order": "ferrimagnetic", "kind_of_order_is_decided_in_this_method": false}, "notes_on_the_results": {"notes": ["The remaining notes are on the crystal's structure and ground state.", "The magnetic order is undecided, since the lowest states are too close to rank with confidence.", "The electrons with a U may settle in several states, and this is the lowest that a search found in this cell."]}, "run_times": {"this_property": ["Our DFT code, r²SCAN+U single point with density of states (12 atoms, 144 k-points, 1,296-point k-mesh for the density of states, spin-polarised): 1.8 min on 16 vCPUs (AMD EPYC)."]}}